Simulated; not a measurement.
{"step": "CH3CH2OH* → CH3CHOH* + H*", "covered_by": "hfac*, 3 in the cell, or 1.9 a nm²", "abbreviations": {"hfac": "hexafluoroacetylacetonate, C5HO2F6"}, "face": "Ir(111)", "about": "Part of a network of reactions for the thermal atomic layer deposition of Ir on itself. The slab was cut from the crystal at rev-vdW-DF2's lattice (a = 3.859 Å), and is 11.1 Å thick, with its lowest 67% of atoms held. In rev-vdW-DF2's tests of this slab with Cl, CO and an adatom, a finer k-mesh than the energies' moved an energy of adsorption by up to 0.02 eV (1.0%), a wider cell (where the site was the same) by 0.05 eV (2.3%), and more held layers by 0.06 eV (2.9%), where the percentages are of those energies' mean size.", "method": "Plane-wave PAW DFT in our DFT code. rev-vdW-DF2 made the structures and vibrations, from starts that learned potentials proposed, and r²SCAN+rVV10, optB88-vdW and RPBE are single points on those structures. optB88-vdW is close kin to rev-vdW-DF2, so their agreement shows little. RPBE has no dispersion, so it binds large fragments too weakly, to the slab and to each other. A star marks what is adsorbed. Energies are electronic, with no zero-point energy unless they say so. PET-MAD ran with D3 dispersion. The slab is Ir150, with its lowest 100 atoms held, in a cell of 1.61 nm² by 30 Å, with a dipole correction. Its k-mesh is 2×2 shifted for structures and 3×3 shifted for energies, which are extrapolated from a Gaussian smearing of 0.2 eV. Each energy had a search for lower electronic states. rev-vdW-DF2's also tested for a magnet, and the other methods have spin only where it found one. In a bond or a structure the slab's atoms are marked (s) and the layer's (l), and z is from the slab's highest atom under the layer alone. Atoms count as bonded within 1.22 times the sum of their covalent radii plus 0.1 Å, and hollows of different stacking aren't told apart. Wavenumbers are with the slab held still, so by the reduced mass the stretch of a bond to one of its atoms is too low, by up to about half where that atom is much the lighter. The layer is held still too, so the stretch of a heavy atom's bond to one of its light atoms can be several times too low. The layer's copies are spectators, and whatever the equation names is added to them. Every structure has that same count, which stay whole on the slab but are arranged anew, and its energy is taken against the layer alone, as its own search arranged it, which needn't be the lowest way. What is added can squeeze the spectators into the rest of a small cell, which can cost more than on a wide face at this coverage. Only a metal atom that is added, bare or in a complex, may bond to spectators, and not if one of its ligands is their like. Any other bond to one counts as another species, and so as another step. Whether such a layer would form, or last at a process's temperature, isn't tested here. Each reactant and product is at its lowest found, in a cell of its own with the whole layer.", "the_layer_alone_in_rev-vdW-DF2": {"copies_by_their_bonds": {"C to 1 Ir (×2); O to 1 Ir (×2)": 3}}, "search": "The learned potential PET-MAD began 18 scans and 40 guesses with the bonds half made, tried tops in 112 further arrangements of the spectators, and refined the lowest. DFT tried 3 of its lowest paths, and a lower one may exist. Moves between sites, of the spectators too, are taken to be faster than the step.", "known_errors": ["Against 15 barriers of small molecules on Ru, Rh, Ir and NiAl, derived from measurements (three are those of functionals that match molecular beams, one of them RPBE), the mean absolute error was 0.41 eV (46% of the mean size) in rev-vdW-DF2, 0.50 (55%) in r²SCAN+rVV10, 0.35 (39%) in optB88-vdW and 0.16 (18%) in RPBE. On average rev-vdW-DF2 put the 7 from the gas 0.56 eV (77%) too low, the 5 splittings on the surface 0.29 eV (31%) too low and the 3 recombinations 0.28 eV (22%) too high. In rev-vdW-DF2, 29 differences between them of over 0.2 eV (0.87 on average) were 58% off, and 86% had the right sign. So rev-vdW-DF2 missed our pass mark (0.2 eV and 25%, with differences under 50% off and 85% right in sign). RPBE met it. Trends between faces are barely tested. No measured case had a halogen, a precursor or a large ligand, or was on Mo or a silicide.", "That check is of clean faces. Among spectators only two values were checked, water's binding among O on Ru and CO's barrier to burning among O on Rh (with 0.44 of a layer, against the measured 0.5), and the mean absolute error was 0.18 eV (20% of the mean size) in rev-vdW-DF2, 0.33 (37%) in r²SCAN+rVV10, 0.18 (21%) in optB88-vdW and 0.27 (30%) in RPBE. These are too few for a pass.", "A lower arrangement may exist. A fragment that is no step's reactant has seldom had such a start.", "Of 161 random states and tops on covered faces, a search twice as long from another seed found one lower by over 0.1 eV for 29 (18%), by 1.12 eV at most, and only a higher one for 25. It found one for 1 of the 2 that had none.", "In 14 random cases with no spin in the narrower cells, VASP's r²SCAN+rVV10 gave the saddles' heights over their two ends within 0.008 eV of this program's on average (1.0% of their mean size), and 0.04 eV at worst."], "outcome": "The top is a saddle that was converged on DFT's forces, with a negative curvature along its mode. DFT relaxations from its two sides gave the structures before and after it. Those could stop at 0.05 eV/Å, so either may be a shelf and no true minimum.", "top_above_the_reactants_eV": {"covered": {"rev-vdW-DF2": 1.03, "r²SCAN+rVV10": 1.08, "optB88-vdW": 1.1, "RPBE": 0.75, "range": "0.35 eV, 35% of their mean size (0.07 eV without RPBE)"}, "clean": {"rev-vdW-DF2": 0.66, "r²SCAN+rVV10": 0.7, "optB88-vdW": 0.75, "RPBE": 0.69}}, "top_above_the_free_molecule_eV": {"covered": {"rev-vdW-DF2": -0.07, "r²SCAN+rVV10": -0.36, "optB88-vdW": -0.12, "RPBE": 1.18, "range": "1.54 eV, 356% of their mean size (0.29 eV without RPBE)", "signs": "differ, but only by RPBE's"}, "clean": {"rev-vdW-DF2": -0.12, "r²SCAN+rVV10": -0.3, "optB88-vdW": -0.08, "RPBE": 0.72}}, "top_above_the_products_eV": {"covered": {"rev-vdW-DF2": 0.95, "r²SCAN+rVV10": 1.1, "optB88-vdW": 0.9, "RPBE": 0.41, "range": "0.69 eV, 82% of their mean size (0.20 eV without RPBE)"}, "clean": {"rev-vdW-DF2": 0.91, "r²SCAN+rVV10": 1.06, "optB88-vdW": 0.92, "RPBE": 0.69}}, "reaction_energy_eV": {"covered": {"rev-vdW-DF2": 0.08, "r²SCAN+rVV10": -0.02, "optB88-vdW": 0.19, "RPBE": 0.35, "range": "0.37 eV, 231% of their mean size (0.21 eV without RPBE)", "signs": "too near zero to tell"}, "clean": {"rev-vdW-DF2": -0.24, "r²SCAN+rVV10": -0.35, "optB88-vdW": -0.18, "RPBE": 0.0}}, "rise_of_the_top_from_the_clean_face_eV": {"rev-vdW-DF2": 0.05, "r²SCAN+rVV10": -0.06, "optB88-vdW": -0.04, "RPBE": 0.46, "range": "0.52 eV, 341% of their mean size (0.11 eV without RPBE)", "signs": "differ"}, "rates": {"about": "By transition-state theory, at kT/h over the highest in free energy of the top and the two sides, with no tunnelling, diffusion or count of equivalent paths. Where two fragments meet, a constant is per site, and is to be multiplied by both coverages. The adsorbate's atoms vibrate harmonically on a rigid slab, with imaginary modes and those under 50 cm⁻¹ raised to that, which understates the entropy of what is loosely bound. They leave out the layer's own vibrations and the entropy of its arrangements.", "°C": [200, 300, 400], "forward": {"rev-vdW-DF2_zero_point_change_to_the_top_eV": -0.16, "rev-vdW-DF2_prefactor_over_the_top_at_300_°C_per_s": "9.2e+12", "log10_rate_constant_per_s": {"rev-vdW-DF2": [3.7, 5.4, 6.6], "r²SCAN+rVV10": [3.1, 4.9, 6.2], "optB88-vdW": [2.9, 4.8, 6.1], "RPBE": [6.6, 7.8, 8.6], "range": [3.7, 3.0, 2.5], "range_without_RPBE": [0.8, 0.6, 0.5]}}, "backward": {"rev-vdW-DF2_zero_point_change_to_the_top_eV": -0.05, "rev-vdW-DF2_prefactor_over_the_top_at_300_°C_per_s": "4.8e+13", "log10_rate_constant_per_s": {"rev-vdW-DF2": [4.0, 5.8, 7.0], "r²SCAN+rVV10": [2.4, 4.4, 5.9], "optB88-vdW": [4.5, 6.1, 7.3], "RPBE": [9.8, 10.5, 11.1], "range": [7.4, 6.1, 5.2], "range_without_RPBE": [2.1, 1.7, 1.4]}}, "from_the_gas": {"about": "Of an ideal gas that is trapped at every collision, and then either leaves or takes this step, on 15 sites a nm². It assumes a free way to where the path begins, which may be a ready hole in the layer, so the real chance may be orders of magnitude lower.", "collisions_per_site_and_s_at_10_Pa": [12000.0, 11000.0, 10000.0], "log10_chance_per_collision_if_the_way_in_is_free": {"rev-vdW-DF2": [-2.7, -2.9, -3.0], "r²SCAN+rVV10": [-0.2, -0.6, -0.9], "optB88-vdW": [-2.3, -2.5, -2.7], "RPBE": [-16.1, -14.0, -12.4], "range": [15.9, 13.4, 11.5], "range_without_RPBE": [2.5, 2.3, 2.1]}}}, "in_rev-vdW-DF2": {"apart": {"CH3CH2OH*": "O to 1 Ir", "CH3CHOH*": "C to 1 Ir; O to 1 Ir", "H*": "H to 1 Ir"}, "along_the_path": {"before": {"eV_against_the_top_on_the_structures_mesh": -0.67, "parting_C5–H7_Å": 1.11, "bonded": "O to 1 Ir"}, "top": {"eV_against_the_top_on_the_structures_mesh": 0.0, "parting_C5–H7_Å": 1.52, "bonded": "C to 1 Ir; H to 1 Ir; O to 1 Ir"}, "after": {"eV_against_the_top_on_the_structures_mesh": -0.76, "parting_C5–H7_Å": 2.62, "bonded": "C to 1 Ir; H to 3 Ir; O to 1 Ir"}}, "at_the_top": {"bonds_to_the_slab_Å": {"C5–Ir(s)": [2.34], "H7–Ir(s)": [1.63], "O8–Ir(s)": [2.33]}, "own_bonds_Å": {"C1–H2": 1.1, "C1–H3": 1.1, "C1–H4": 1.1, "C1–C5": 1.52, "C5–H6": 1.09, "C5–O8": 1.43, "O8–H9": 0.98}, "bader_charge_e": 0.21, "bader_charges_e": {"C1": 0.02, "H2": 0.04, "H3": 0.05, "H4": 0.03, "C5": 0.37, "H6": 0.09, "H7": 0.04, "O8": -1.01, "H9": 0.58}, "work_function_eV": {"the_layer_alone": 6.14, "with_it": 5.57}, "wavenumbers_cm-1": "739i 75 92 127 208 255 271 328 452 472 527 822 950 1013 1033 1107 1236 1327 1356 1427 1431 2078 2937 2998 3021 3026 3508", "to_the_nearest_spectators_Å": ["H9–F(l) 2.41", "H4–F(l) 2.75", "O8–F(l) 2.78"], "structure_Å": "C1 0.00 0.00 3.48; H2 -0.06 -0.62 4.39; H3 -0.74 0.81 3.56; H4 1.01 0.45 3.42; C5 -0.31 -0.87 2.27; H6 -1.32 -1.29 2.33; H7 0.07 0.36 1.45; O8 0.60 -1.96 2.16; H9 1.50 -1.67 2.43; Ir(s) -0.54 -0.19 0.05; Ir(s) 0.82 -2.55 -0.08; F(l) 3.50 -1.48 3.76; F(l) 3.05 2.29 3.53; F(l) 0.47 -4.56 3.11"}}, "notes": ["Some of the clean face's values are from a cell of another width.", "In RPBE the reactant lies above the free molecule at this structure, so barriers and rates from that state mean little there."], "doubts": ["The barrier to getting through the layer from the gas has no estimate here, and may be what limits this step."], "run_times": ["a search for a fragment's layers with the learned potential PET-MAD (234 atoms): 5,997 s on 16 vCPUs (AMD EPYC).", "anneals by molecular dynamics, and relaxations with a learned potential, and not DFT (192 atoms): 169 s on one shared H100.", "relaxations with a learned potential, and not DFT (192 atoms): 3 s on one shared H100.", "rev-vdW-DF2 relaxation of a slab in our DFT code, 4 runs (192 atoms): 476 to 725 s each on 16 vCPUs (AMD EPYC).", "a run of our DFT code that needed more memory, 2 runs (192 atoms): 425 to 481 s each on 16 vCPUs (AMD EPYC).", "a run of our DFT code that needed more memory (192 atoms): 1,212 s on 32 vCPUs (AMD EPYC).", "rev-vdW-DF2 single point on a slab in our DFT code, with a search for lower electronic states (192 atoms): 1,584 s on 60 vCPUs (Intel Xeon).", "a search for a fragment's poses with the learned potential PET-MAD (159 atoms): 1,469 s on 16 vCPUs (Intel Xeon).", "a search for a step's saddles with the learned potential PET-MAD, 2 runs (159 to 201 atoms): 2,035 to 6,457 s each on 16 vCPUs (AMD EPYC, Intel Xeon).", "a search for a fragment's poses among spectators with the learned potential PET-MAD (201 atoms): 1,674 s on 16 vCPUs (Intel Xeon).", "rev-vdW-DF2 search for a saddle and its ends in our DFT code, with the learned potential PET-MAD choosing the steps (201 atoms): 2,906 s on 16 vCPUs (AMD EPYC).", "rev-vdW-DF2 single point on a slab in our DFT code, with a search for lower electronic states, 2 runs (192 to 201 atoms): 795 to 1,171 s each on 32 vCPUs (AMD EPYC).", "r²SCAN+rVV10 single point on a slab in our DFT code, with a search for lower electronic states (192 atoms): 1,039 s on 16 vCPUs (AMD EPYC).", "optB88-vdW single point on a slab in our DFT code, with a search for lower electronic states (192 atoms): 357 s on 16 vCPUs (AMD EPYC).", "RPBE single point on a slab in our DFT code, with a search for lower electronic states (192 atoms): 304 s on 16 vCPUs (AMD EPYC).", "rev-vdW-DF2 single point on a slab in our DFT code, with a search for lower electronic states (192 atoms): 203 s on 16 vCPUs (AMD EPYC).", "r²SCAN+rVV10 single point on a slab in our DFT code, with a search for lower electronic states (201 atoms): 1,449 s on 32 vCPUs (Intel Xeon).", "optB88-vdW single point on a slab in our DFT code, with a search for lower electronic states (201 atoms): 179 s on 32 vCPUs (Intel Xeon).", "RPBE single point on a slab in our DFT code, with a search for lower electronic states (201 atoms): 137 s on 32 vCPUs (AMD EPYC).", "rev-vdW-DF2 force constants of an adsorbate by finite differences in our DFT code, 2 runs (201 atoms): 1,366 to 3,782 s each on 16 vCPUs (AMD EPYC, Intel Xeon)."]}